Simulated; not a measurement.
{"formula": "MgNiSi2O6", "space_group": "Pbca", "property": "orbital make-up of the electronic states", "method": {"name": "r²SCAN+U (U = 2.4 eV on Ni), with Löwdin's projections of the states", "program": "our DFT code", "known_error": "In our tests on eleven compounds of Cr to Ni, VASP's U, which acts on other orbitals than our DFT code's, gave the d states 1 to 9 points more of the valence edge, in one made the lowest empty state another band's, and moved the d states' centre up by up to 0.4 eV and the anion's p down by up to 0.6 in the five where those were compared, while another choice of orbitals often changes a share by 10 to 60% of itself."}, "notes": ["Our DFT code projects the states on free atoms' orbitals, made orthogonal by Löwdin's method, and our own script averages over energy, so counts and shares are approximate.", "A shell's centre is the mean energy of the middle 80% of its filled states, over all its element's atoms, and its marks are the means around their 10% and 90% points. Its count includes its share of the bonds, so a formally empty shell has one too.", "What a shell has below the lowest energy that is counted, as in the 2s bands of N, O and F, is left out, so its count can be short.", "Energies are from the valence-band top, and states are counted down to −12 eV. A shell may have gaps between its marks, so its centre is a mean and needn't be a level. Weight in a distant band can pull a mark far out, and the centre too.", "The U lowers the filled states of the shell that it acts on and raises the empty ones, so these figures depend on its size.", "The shares of the highest filled and the lowest empty state are means over any states that are degenerate with them. Those within 0.3 eV can differ, since a flatter band nearby can outweigh that state.", "The rest of the states lies in shells that aren't named, such as most elements' outer s, or in no orbital, as between the atoms. Most metals' empty p shells aren't projected on, so their neighbours' counts and shares take in part of that weight.", "The remaining notes are on the crystal's structure and ground state.", "In our tests on oxides of divalent Mn or Ni, the gap in r²SCAN with a U was mostly too narrow, by up to 1.8 eV.", "r²SCAN+U can choose the wrong magnetic order, or give one to a crystal that really has none."], "caution": "The crystal's structure or ground state is in some doubt; see the notes after the results.", "structure": {"cell": {"a": 5.169, "b": 18.217, "c": 8.807}, "sites": [["Mg", "8c", 0.1343, 0.1234, 0.1539], ["Ni", "8c", 0.1448, 0.1233, 0.5095], ["Si", "8c", 0.052, 0.7282, 0.658], ["Si", "8c", 0.2071, 0.0273, 0.8368], ["O", "8c", 0.0347, 0.6832, 0.1597], ["O", "8c", 0.0443, 0.6891, 0.4958], ["O", "8c", 0.0987, 0.553, 0.6948], ["O", "8c", 0.1675, 0.1972, 0.7233], ["O", "8c", 0.1858, 0.5669, 0.9852], ["O", "8c", 0.2023, 0.562, 0.338]], "relaxed_in": "r²SCAN+U (U = 2.4 eV on Ni)", "starting_structure": "a calculated one from the Materials Project"}, "values": {"filled_shells": {"Ni 3d": {"electrons_per_atom": 8.2, "centre_eV": -2.42, "lower_mark_eV": -5.0, "upper_mark_eV": -0.6}, "Si 3p": {"electrons_per_atom": 0.9, "centre_eV": -4.79, "lower_mark_eV": -7.1, "upper_mark_eV": -2.0}, "O 2p": {"electrons_per_atom": 5.2, "centre_eV": -3.02, "lower_mark_eV": -6.2, "upper_mark_eV": -0.8}}, "shares_within_0.3_eV_of_the_valence_band_top_percent": {"O 2p": 72, "Ni 3d": 24, "Si 3p": 1, "the rest": 3}, "shares_within_0.3_eV_of_the_conduction_band_bottom_percent": {"Ni 3d": 88, "O 2p": 7, "Si 3p": 1, "the rest": 3}, "shares_of_the_highest_filled_state_percent": {"O 2p": 73, "Ni 3d": 22, "Si 3p": 1, "the rest": 3}, "shares_of_the_lowest_empty_state_percent": {"Ni 3d": 88, "O 2p": 7, "Si 3p": 2, "the rest": 4}}, "ground_state": {"method": "r²SCAN+U", "program": "our DFT code", "energy_above_hull_meV_per_atom": 12, "magnetic_order": "antiferromagnetic", "kind_of_order_is_decided_in_this_method": false}, "notes_on_the_results": {"notes": ["The remaining notes are on the crystal's structure and ground state.", "The magnetic order is undecided, since the lowest states are too close to rank with confidence.", "The gap depends on the order: in r²SCAN+U and on the same k-points, another state, with a net moment of 0.5 μB per formula unit, has a gap that is 0.13 eV narrower."]}, "run_times": {"this_property": ["Our DFT code, r²SCAN+U single point with density of states (80 atoms, 45 k-points, 231-point k-mesh for the density of states, spin-polarised): 27 min on 16 vCPUs (Intel Xeon)."]}}